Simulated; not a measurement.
{"formula": "AlF3", "space_group": "R-3c", "property": "Seebeck coefficient against doping and temperature", "of": {"carriers": "electrons"}, "method": {"name": "Boltzmann equation at a constant relaxation time, on HSE06's bands with spin–orbit coupling, as our own script fitted them to its levels and r²SCAN's", "program": "The DFT code and BoltzTraP2 26.3.1", "known_error": "In our only tests with gaps over 1 eV in r²SCAN, on three oxides and TiCoSb, whose gaps reach 2.2 eV, it fell short of all 14 measured coefficients, typically by a third."}, "notes": ["BoltzTraP2 interpolated the bands from 93 k-points that symmetry leaves distinct, and misses further points near the edges by about 1 meV.", "Each mass is that of one parabolic band with as many electrons and the same conductivity or Seebeck coefficient.", "The values without an axis are for grains of all orientations side by side.", "While one sign of carrier conducts, the coefficient depends on how the relaxation time changes with energy, and not on its length. The second set of values has scattering in proportion to the density of states, which in doped crystals missed measurements by more, nearly always falling short, and sometimes had the wrong sign.", "The highest power factor is sought among the dopings of 10¹⁷ to 10²¹ per cm³ that give the coefficient the carriers' own sign, and leave the Fermi level within 0.5 eV of the gap.", "Doping only moves the Fermi level in the static crystal's bands, which is crude at 10²¹ per cm³. Phonon drag and polarons are left out, and whether the crystal can be so doped or so heated isn't calculated.", "The remaining notes are on the crystal's structure and ground state.", "The gap of a halide in r²SCAN is typically 25 to 35% too narrow, by our tests."], "caution": "Some of these results are doubtful; see the notes after them.", "structure": {"cell": {"a": 4.883, "c": 12.482}, "sites": [["Al", "6b", 0, 0, 0], ["F", "18e", 0.4134, 0, 0.25]], "relaxed_in": "r²SCAN", "starting_structure": "a measured one from the Crystallography Open Database"}, "values": {"net_doping_per_cm3": [1e+18, 1e+19, 1e+20, 1e+21], "seebeck_coefficient_microvolt_per_K": {"300 K": [-415, -223, -74, null], "600 K": [-505, -309, -132, null], "900 K": [-558, -361, -175, null]}, "seebeck_coefficient_with_scattering_by_density_of_states_microvolt_per_K": {"300 K": [-366, -181, -50, null], "600 K": [-458, -264, -97, null], "900 K": [-510, -314, -135, null]}, "seebeck_coefficient_by_axis_microvolt_per_K": {"a": {"300 K": [-415, -223, -74, null], "600 K": [-505, -309, -132, null], "900 K": [-558, -361, -175, null]}, "c": {"300 K": [-415, -223, -74, null], "600 K": [-505, -309, -132, null], "900 K": [-558, -360, -175, null]}}, "conductivity_over_relaxation_time_1e18_per_ohm_m_s": {"300 K": [0.051, 0.51, 5.0, null], "600 K": [0.051, 0.51, 5.0, null], "900 K": [0.05, 0.5, 4.9, null]}, "conductivity_over_relaxation_time_by_axis_1e18_per_ohm_m_s": {"a": {"300 K": [0.051, 0.51, 5.0, null], "600 K": [0.05, 0.5, 5.0, null], "900 K": [0.05, 0.5, 4.9, null]}, "c": {"300 K": [0.052, 0.52, 5.1, null], "600 K": [0.051, 0.51, 5.0, null], "900 K": [0.05, 0.5, 5.0, null]}}, "fermi_level_above_the_conduction_band_bottom_eV": {"300 K": [-0.06, 0.01, 0.14, null], "600 K": [-0.17, -0.05, 0.12, null], "900 K": [-0.31, -0.12, 0.1, null]}, "conductivity_mass_in_electron_masses": {"300 K": [0.55, 0.55, 0.56, null], "600 K": [0.56, 0.56, 0.56, null], "900 K": [0.56, 0.56, 0.57, null]}, "seebeck_mass_in_electron_masses": {"300 K": [0.54, 0.54, 0.55, null], "600 K": [0.55, 0.55, 0.55, null], "900 K": [0.55, 0.55, 0.55, null]}, "highest_power_factor_over_relaxation_time_1e10_W_per_m_K2_s": {"300 K": 3.1, "600 K": 8.7, "900 K": 16}, "doping_at_that_power_factor_per_cm3": {"300 K": 4e+19, "600 K": 1e+20, "900 K": 2e+20}, "seebeck_coefficient_at_that_power_factor_microvolt_per_K": {"300 K": -128, "600 K": -132, "900 K": -132}, "gap_of_these_bands_eV": 10.51}, "ground_state": {"method": "r²SCAN", "program": "dft", "energy_above_hull_meV_per_atom": 0, "magnetic_order": "none"}, "notes_on_the_results": {"notes": ["The bands are r²SCAN's, corrected by a fit to HSE06's own levels at 61 k-points. Near the edges the fit misses a point that is left out of it by about 2 meV, on average.", "The bands have a gap of 10.51 eV, against a gap of 9.07 eV in r²SCAN with spin–orbit coupling.", "Within 0.3 eV of their bottom, the conduction bands have minima at Γ (one valley).", "A null Seebeck coefficient at one doping is where the Fermi level would lie over 0.5 eV beyond the gap, which wasn't calculated."]}, "run_times": {"this_property": ["r²SCAN+SOC single point with band energies, 2 runs (8 atoms, 5×5×5 k-mesh): 5 s (bands at 49 k-points) and 6 s (bands at 50 k-points) on 16 vCPUs (AMD EPYC).", "r²SCAN+SOC single point with band energies, 2 runs (8 atoms, 5×5×5 k-mesh): 14 s (bands at 13 k-points) and 16 s (bands at 18 k-points) on 4 vCPUs.", "Gaussian-process model of a hybrid's correction to the bands, 3 runs: 2 to 3 s each on 4 vCPUs (AMD EPYC), summing to 7 s.", "HSE06+SOC single point with band energies, 2 runs (8 atoms, 4×4×4 k-mesh, light settings): 1.8 min (bands at 28 k-points) and 7.5 min (bands at 20 k-points) on 16 vCPUs.", "BoltzTraP2, band interpolation and Boltzmann transport (8 atoms, 10 bands, 93 irreducible k-points): 11 s on 4 vCPUs (AMD EPYC).", "BoltzTraP2, band interpolation and search for valleys (8 atoms, 10 bands, 93 irreducible k-points): 4 s on 4 vCPUs (AMD EPYC).", "Together these used 2.6 vCPU-hours."]}}